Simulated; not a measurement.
{"defect": "N in place of Si", "place": "1.6 Å into the Si₀.₇₅Ge₀.₂₅ from interface 2, strained Si₀.₇₅Ge₀.₂₅(001) under SiO₂", "stack": "SiO₂ on strained Si₀.₇₅Ge₀.₂₅(001)", "series": ["N on the Si site of Si₀.₇₅Ge₀.₂₅ in a stack of SiO₂ on strained Si₀.₇₅Ge₀.₂₅(001), by its depth at interface 2, strained Si₀.₇₅Ge₀.₂₅(001) under SiO₂"], "model": "The clean cell has 208 atoms and is 10.9 × 10.9 Å in the plane. It repeats 18 Å of Si₀.₇₅Ge₀.₂₅ and 12 Å of amorphous SiO₂, with no vacuum. In the plane the Si₀.₇₅Ge₀.₂₅ has r²SCAN's lattice constant of Si (a = 5.444 Å). The alloy is ordered, but its atoms that bond to the film's anions are all Si, and so are those that bear H. Its band edges are those of a 16-atom cell of another order, which in r²SCAN lay within 0.06 eV (about 10% of the gap) of the mean of six random 64-atom ones. The film is one small, fully bonded network of about 2.2 g/cm³, which stands in for the glass. The channel's atoms with one, two and three bonds to O number 2, 5 and 2 at interface 1, and 2, 5 and 0 at interface 2. The cell has the bonds of a model of SiO₂ on Si(001). That is one of 48 networks that were annealed by switching bonds under a model of springs, with six H atoms on chosen sorts of site. The learned potential PET-MAD relaxed the lowest, and r²SCAN chose among eight for a low energy, a clean gap, a small field in the channel and a usual density. The cell was aged until 47 anneals and pushes with PET-MAD proposed nothing that r²SCAN put 0.01 eV lower. r²SCAN then relaxed its atoms and its period. A real interface has many local structures, and this is only one. The disorder of so small a cell leaves a built-in field of about 0.5 V/nm in the film, in HSE06, which shifts its levels with depth. The alloy's order has two planes of pure Si and two of half Ge in turn, which a trend with depth will follow. The three planes beside interface 2 have no Ge.", "method": "Plane-wave PAW DFT in our DFT code, with waves that fade out about a cutoff of 510 eV and end at 561, the one k-point (¼, ¼, ¼) and 0.01 eV of Gaussian smearing. The meta-GGA r²SCAN and the screened hybrid HSE06 each relaxed all the atoms, at a fixed lattice. The learned potential PET-MAD, which knows no charge, relaxed 100 starts near this site and proposed 20 forms. Rough neutral single points, and then the relaxed states' orbitals, suggested which charges could be stable with the Fermi level between about -0.2 and 1.2 eV on HSE06's scale below. No charge past ±4 was tried, nor past ±2 in a cell that differs from the clean one only by an O atom or an added H. r²SCAN relaxed the likeliest forms, and some that were built by rule, with the charge +1, 0 or −1. In each charge that it held, it also relaxed any new form among the lowest two that another learned potential found from those forms and 32 or more distortions. That search had two rounds, whose starts and forms are counted together, repeats included. The second had more and other distortions, and handed up to twice as many forms to r²SCAN. HSE06 relaxed the lowest of them and further starts, with the charge +1, 0 or −1. Each charge's lowest state was then solved again, in every functional, with a free spin and a search for lower electronic states. A charge counts only if it stays at the defect. Its periodic images are removed by this study's own solution of Komsa and Pasquarello's model, with a Gaussian charge and a fitted dipole between layers of calculated permittivity, lined up at the far atoms. As a check, HSE06 relaxed each state again in a cell of twice the area, without that search. A layer's band edges are calculated apart, in the same functional on a k-mesh, and lined up by the potential at its inner atoms. They are the bulk material's, and lack a thin layer's confinement, though a monolayer's are those of the lone sheet. A crystal's have r²SCAN's shift from spin–orbit coupling, which nothing else has, and a glass's lie in the tails of its bands. No energy has vibrations or temperature.", "known_errors": "Against 10 measured levels of dangling bonds at Si and SiC under SiO₂, HSE06 was 0.58 eV off on average (28% of the gap). That failed our check, as it did no better between like cases than predicting no change. On Si its +1/0 levels were on average 0.31 eV too low (28%), and its 0/−1 levels 0.13 eV too high (12%). On SiC those of a C adatom over a second-layer C, which may not be the measured centre, were 2.01 eV too high (62%). Against 46 measured levels of main-group defects in bulk crystals, placed in the middle of such stacks' channels, HSE06 gave a value for 43, and was 0.13 eV off on average (7% of the gap). That missed our marks, but beat predicting no change between like cases. Against 24 measured levels of transition metals placed likewise, HSE06 was 0.18 eV off on average (13% of the gap). That passed our check. Against 9 measured levels in insulators, which are less surely assigned, HSE06 gave a value for 7, and was 0.54 eV off on average (8% of the insulator's calculated gap), mostly too low. That missed our marks, but beat predicting no change between like cases. Against 36 measured valence offsets at insulators, HSE06 was 0.73 eV off on average (36% of their size), mostly too low. That missed our marks, but beat predicting no change between like cases. HSE06's isotropic hyperfine couplings were a median of 22% from 9 measured ones. That missed our marks, but beat predicting no change between like cases. A 4×4 k-mesh moved r²SCAN's formation energies of seven defects by up to 0.03 eV (about 1%) in a stack on Si that is 12 Å wide, and a Si vacancy's by 0.18 eV (about 5%) in one of 11 Å. The search for forms had one round unless the method says two, and it can miss a lower one, above all in a glass. After one round, a harder search put some charge over 0.1 eV lower in r²SCAN in 18 of 70 random defects, by 0.55 eV on average (19% of those formation energies) and up to 1.3. After two, a third round did so in 8 of 50 others, by 0.47 eV on average (23% of those formation energies) and up to 1.0. A state with fewer than two unpaired electrons had our DFT code's light search for lower electronic states, and its standard one lowered none of 180 such states. In 139 defects, VASP's r²SCAN levels on the same structures differed by 0.02 eV on average (0.8% of the first layer's HSE06 gap).", "conventions": "Edges, levels and orbitals count from each functional's own valence edge of Si₀.₇₅Ge₀.₂₅, where that layer comes nearest to the defect. A formation energy has the Fermi level there, and exchanges atoms with N₂ molecules and Si. A solid element has its r²SCAN structure, a dense k-mesh, and no spin unless it's Cr, Mn, Fe, Co or Ni. Atoms keep their numbers in the clean stack. The near atoms' places count from the defect's centre, with z across the layers. Each is at its periodic image nearest that, so a bond may cross the cell's edge. An IAO charge is an atom's charge in our DFT code's intrinsic atomic orbitals. A distortion includes any shift of whole layers against each other, which so small a cell can exaggerate.", "the_site_in_the_clean_stack_in_HSE06": {"atoms": [{"atom": "Si11", "bonds_angstrom": ["Si 2.351", "Si 2.361", "Si 2.365", "Si 2.382"], "bond_angles_degrees": [96.3, 102.7, 107.7, 113.3, 115.6, 121.7], "iao_charge": -0.14}]}, "band_edges_eV": {"HSE06": {"Si₀.₇₅Ge₀.₂₅": {"valence": 0.0, "conduction": 0.91}, "amorphous SiO₂": {"valence": -4.39, "conduction": 3.08}}, "HISS": {"Si₀.₇₅Ge₀.₂₅": {"valence": 0.0, "conduction": 1.17}, "amorphous SiO₂": {"valence": -4.91, "conduction": 3.63}}, "TASK": {"Si₀.₇₅Ge₀.₂₅": {"valence": 0.0, "conduction": 0.84}, "amorphous SiO₂": {"valence": -4.14, "conduction": 4.36}}, "r²SCAN": {"Si₀.₇₅Ge₀.₂₅": {"valence": 0.0, "conduction": 0.57}, "amorphous SiO₂": {"valence": -3.77, "conduction": 2.59}}, "G₀W₀ from HSE06, in the bulk crystal, on HSE06's scale, with no like correction to the defect's levels": {"known_error": "G₀W₀'s edges aren't shown to be better than the hybrids'. It has no vertex terms or vibrations, its gap of Si is 1.41 eV, or 26% over the 1.12 measured at room temperature, and a start from r²SCAN made seven crystals' gaps 6 to 15% narrower.", "Si₀.₇₅Ge₀.₂₅": {"valence": -0.55, "conduction": 0.63}}}, "lowest held charges as the Fermi level rises through the gap of Si₀.₇₅Ge₀.₂₅": {"HSE06": ["+1", "0", "−1"], "HISS": ["+1", "0", "−1"], "TASK": ["0", "−1"], "r²SCAN": ["0"]}, "charge_transition_levels": [{"charges": "+1/0", "eV": {"HSE06": 0.19, "HISS": 0.3, "TASK": -0.13, "r²SCAN": -0.05}, "against Si₀.₇₅Ge₀.₂₅": {"in the gap": ["HSE06", "HISS"], "under the valence edge": ["TASK", "r²SCAN"]}, "in_HSE06": {"both_charges_can_be_the_lowest": true, "mass_weighted_distortion_angstrom_root_u": 10.4, "that without the shift of the whole Si₀.₇₅Ge₀.₂₅ against the rest": 9.3, "note": "The two charges differ in their bonds, so the distortion and any relaxation energy include that rebonding, which may have a barrier.", "from the edges of Si₀.₇₅Ge₀.₂₅, eV": {"over_valence": 0.19, "under_conduction": 0.72}, "from the edges of amorphous SiO₂, eV": {"over_valence": 4.58, "under_conduction": 2.89}, "at the fixed atoms of charge +1": {"vertical_level_eV": 0.41, "relaxation_energy_eV": 0.22}, "at the fixed atoms of charge 0": {"vertical_level_eV": -0.16, "relaxation_energy_eV": 0.35}, "eV in a cell of twice the area": 0.12}}, {"charges": "0/−1", "eV": {"HSE06": 0.77, "HISS": 1.1, "TASK": 0.7, "r²SCAN": 0.58}, "against Si₀.₇₅Ge₀.₂₅": {"in the gap": ["HSE06", "HISS", "TASK"], "over the conduction edge": ["r²SCAN"]}, "in_HSE06": {"both_charges_can_be_the_lowest": true, "mass_weighted_distortion_angstrom_root_u": 3.0, "from the edges of Si₀.₇₅Ge₀.₂₅, eV": {"over_valence": 0.77, "under_conduction": 0.14}, "from the edges of amorphous SiO₂, eV": {"over_valence": 5.16, "under_conduction": 2.31}, "at the fixed atoms of charge 0": {"vertical_level_eV": 1.07, "relaxation_energy_eV": 0.3}, "at the fixed atoms of charge −1": {"vertical_level_eV": 0.4, "relaxation_energy_eV": 0.37}, "eV in a cell of twice the area": 0.8}}], "U = E(q+1) + E(q−1) − 2E(q), in eV, by q": {"0": {"HSE06": 0.58, "HISS": 0.8, "TASK": 0.83, "r²SCAN": 0.63}}, "charge_states": [{"charge": "+1", "formation_energy_eV": {"HSE06": 0.82, "HISS": 0.76, "r²SCAN": 0.8}, "in_HSE06": {"net_spin_moment_mu_B": 0, "atoms": [{"atom": "N209", "bonds_angstrom": {"Si3": 1.806, "Si24": 1.853, "Si19": 1.857}, "bond_angles_degrees": [113.9, 115.6, 121.7], "iao_charge": -1.0}], "new_bonds_angstrom": {"Si3–N209": 1.81, "Si19–N209": 1.86, "Si24–N209": 1.85}, "largest_move_of_a_host_atom_angstrom": {"within 5 Å": 0.56, "beyond": 0.31}, "localised_orbitals": [{"eV": 0.37, "spin": "both", "filling": 0.0, "share_on_the_near_atoms": 0.57, "largest_shares": {"Si8": 0.4}}], "included_correction_for_periodic_images_eV": 0.04, "near_atoms_angstrom": {"N209": [0.72, 0.11, 0.68], "Si24": [-0.58, -0.84, 1.61], "Si3": [1.7, -0.66, -0.62], "O160": [0.76, -1.18, -1.88], "Si8": [-1.96, 1.46, -1.07], "Si19": [1.64, 1.38, 1.67], "O205": [2.81, 0.42, -1.2], "Si16": [-2.13, -2.21, 0.37], "Si7": [-3.27, -0.52, -0.88], "O185": [-1.43, 1.81, -2.55], "O154": [0.48, 3.19, -1.67], "Si32": [-2.18, 0.37, 2.99], "Si139": [0.21, -2.35, -2.89], "Si12": [3.03, -2.38, 0.35], "Si14": [-2.39, 3.11, 0.52], "Ge27": [0.44, -2.39, 3.13], "Si129": [-0.23, 2.84, -3.07]}}, "change of HSE06's formation energy in a cell of twice the area, eV": 0.04, "higher_forms_without_the_electronic_search": {"HSE06": [{"eV_higher": 0.13, "net_spin_moment_mu_B": 0, "new_bonds_angstrom": {"Si3–N209": 1.95, "Si8–N209": 2.03, "Si19–N209": 2.04, "Si24–N209": 2.03}}], "r²SCAN": [{"eV_higher": 0.11, "net_spin_moment_mu_B": 0, "new_bonds_angstrom": {"Si3–N209": 1.82, "Si8–N209": 1.85, "Si24–N209": 1.86}}, {"eV_higher": 0.17, "net_spin_moment_mu_B": 0, "new_bonds_angstrom": {"Si3–N209": 1.95, "Si8–N209": 2.04, "Si19–N209": 2.07, "Si24–N209": 2.05}}, {"eV_higher": 0.51, "net_spin_moment_mu_B": 0, "new_bonds_angstrom": {"Si3–N209": 1.79, "Si7–O175": 1.85, "Si8–Si19": 2.45, "Si8–N209": 1.8, "Si24–N209": 1.81}, "broken_bonds_angstrom": {"Si7–Si8": 4.95}}, {"eV_higher": 1.08, "net_spin_moment_mu_B": 0, "new_bonds_angstrom": {"Si3–N209": 1.8, "Si7–O185": 1.69, "Si8–Si129": 2.36, "Si19–N209": 1.85, "Si24–N209": 1.86}, "broken_bonds_angstrom": {"Si7–Si8": 3.19, "Si129–O185": 3.51}}]}}, {"charge": "0", "formation_energy_eV": {"HSE06": 1.01, "HISS": 1.06, "r²SCAN": 0.75}, "in_HSE06": {"net_spin_moment_mu_B": 1, "atoms": [{"atom": "N209", "bonds_angstrom": {"Si3": 1.804, "Si8": 1.823, "Si24": 1.844}, "bond_angles_degrees": [105.4, 123.5, 127.0], "iao_charge": -1.01}, {"atom": "Si19", "bonds_angstrom": {"Si28": 2.312, "Si10": 2.329, "Ge25": 2.346}, "bond_angles_degrees": [112.0, 113.1, 113.5], "iao_charge": -0.01, "iao_charge_in_the_clean_stack": 0.02}], "new_bonds_angstrom": {"Si3–N209": 1.8, "Si8–N209": 1.82, "Si24–N209": 1.84}, "largest_move_of_a_host_atom_angstrom": {"within 5 Å": 0.5, "beyond": 0.22}, "hirshfeld_spins": {"Si19": 0.51}, "hyperfine_couplings_MHz": [{"atom": "Si19", "isotope": "Si-29", "isotropic": -269.9, "principal_values": [-405.2, -202.5, -201.9]}, {"atom": "Si36", "isotope": "Si-29", "isotropic": -42.2, "principal_values": [-51.2, -38.4, -36.9]}, {"atom": "N209", "isotope": "N-14", "isotropic": 13.9, "principal_values": [10.9, 10.9, 19.8]}, {"atom": "Si28", "isotope": "Si-29", "isotropic": 7.4, "principal_values": [3.5, 8.3, 10.3]}], "included_correction_for_periodic_images_eV": 0.0, "near_atoms_angstrom": {"N209": [0.0, 0.0, 0.0], "Si3": [1.51, -0.58, -0.8], "Si8": [-1.31, 1.03, -0.74], "Si24": [-0.8, -0.88, 1.41], "O160": [0.96, -1.21, -2.23], "O185": [-1.03, 1.56, -2.28], "O205": [2.67, 0.55, -1.17], "Si19": [1.87, 1.86, 1.91], "Si16": [-2.34, -2.31, 0.33], "Si7": [-3.23, -0.46, -0.82], "Si32": [-2.23, 0.42, 2.94], "Si14": [-2.21, 2.96, 0.48], "Si12": [2.94, -2.26, 0.31], "Ge27": [0.42, -2.24, 3.02], "O154": [0.69, 3.3, -1.71], "Si139": [0.25, -2.43, -3.01], "Si129": [-0.12, 2.73, -2.98], "Si10": [3.08, 3.21, 0.44], "Si28": [3.21, 0.42, 3.12], "Ge25": [0.4, 3.07, 3.28]}}, "change of HSE06's formation energy in a cell of twice the area, eV": -0.03, "higher_forms_without_the_electronic_search": {"r²SCAN": [{"eV_higher": 0.07, "net_spin_moment_mu_B": 1, "new_bonds_angstrom": {"Si3–N209": 1.79, "Si8–N209": 1.84, "Si19–N209": 1.85}}, {"eV_higher": 0.62, "net_spin_moment_mu_B": 1, "new_bonds_angstrom": {"Si3–N209": 1.78, "Si8–N209": 1.8, "Si19–Si24": 2.43, "Si24–N209": 1.81}, "broken_bonds_angstrom": {"Si16–Si24": 3.63}}, {"eV_higher": 1.11, "net_spin_moment_mu_B": 1, "new_bonds_angstrom": {"Si3–N209": 1.8, "Si7–O185": 1.65, "Si8–Si129": 2.38, "Si19–N209": 1.85, "Si24–N209": 1.85}, "broken_bonds_angstrom": {"Si7–Si8": 3.23, "Si129–O185": 3.53}}]}}, {"charge": "−1", "formation_energy_eV": {"HSE06": 1.78, "HISS": 2.16, "r²SCAN": 1.33}, "in_HSE06": {"net_spin_moment_mu_B": 0, "atoms": [{"atom": "N209", "bonds_angstrom": {"Si8": 1.792, "Si3": 1.797, "Si24": 1.841}, "bond_angles_degrees": [106.3, 122.8, 130.7], "iao_charge": -1.03}], "new_bonds_angstrom": {"Si3–N209": 1.8, "Si8–N209": 1.79, "Si24–N209": 1.84}, "largest_move_of_a_host_atom_angstrom": {"within 5 Å": 0.48, "beyond": 0.22}, "localised_orbitals": [{"eV": 0.41, "spin": "both", "filling": 1.0, "share_on_the_near_atoms": 0.53, "largest_shares": {"Si19": 0.37, "N209": 0.08, "Si28": 0.07}}], "included_correction_for_periodic_images_eV": 0.0, "near_atoms_angstrom": {"N209": [-0.1, -0.11, -0.15], "Si24": [-0.79, -0.85, 1.39], "Si3": [1.5, -0.59, -0.83], "Si8": [-1.36, 0.98, -0.8], "O160": [1.03, -1.24, -2.28], "Si19": [1.66, 1.6, 1.8], "O205": [2.66, 0.53, -1.22], "O185": [-1.1, 1.54, -2.34], "Si16": [-2.35, -2.31, 0.35], "Si7": [-3.28, -0.49, -0.81], "Si14": [-2.19, 2.94, 0.47], "Si32": [-2.2, 0.44, 2.93], "Si12": [2.94, -2.24, 0.33], "O154": [0.63, 3.25, -1.68], "Ge27": [0.43, -2.22, 3.0], "Si139": [0.25, -2.45, -3.01], "Si129": [-0.15, 2.72, -2.97]}}, "change of HSE06's formation energy in a cell of twice the area, eV": 0.0, "higher_forms_without_the_electronic_search": {"r²SCAN": [{"eV_higher": 0.1, "net_spin_moment_mu_B": 0, "new_bonds_angstrom": {"Si3–N209": 1.77, "Si8–N209": 1.83, "Si19–N209": 1.85}}, {"eV_higher": 0.41, "net_spin_moment_mu_B": 0, "new_bonds_angstrom": {"Si3–Si19": 2.52, "Si8–N209": 1.78, "Si19–N209": 1.83, "Si24–N209": 1.8}, "broken_bonds_angstrom": {"Si19–Ge25": 2.89}}, {"eV_higher": 1.43, "net_spin_moment_mu_B": 0, "new_bonds_angstrom": {"Si3–N209": 1.78, "Si7–O185": 1.64, "Si8–Si129": 2.4, "Si19–N209": 1.85, "Si24–N209": 1.82}, "broken_bonds_angstrom": {"Si7–Si8": 3.28, "Si129–O185": 3.49}}]}}], "agreement_of_the_functionals": {"formation_energies_of_one_sign": "3 of 3"}, "run_times": ["r²SCAN relaxation in our DFT code (208 atoms): 37 s on 16 vCPUs (AMD EPYC).", "search of the defect's forms with the learned potential PET-MAD, 2 runs (208 atoms): 351 to 788 s each on 16 vCPUs (AMD EPYC, Intel Xeon).", "r²SCAN single point with a search for lower states in our DFT code (208 atoms): 97 s on 16 vCPUs (AMD EPYC).", "r²SCAN rough single points on the proposed forms in our DFT code, 6 runs (208 atoms): 31 to 119 s each on 16 vCPUs (AMD EPYC 9755, Intel Xeon 6975P-C).", "r²SCAN relaxation in our DFT code, 22 runs (208 atoms): 11 to 20 s each on one H100.", "relaxations with a learned potential, and not DFT, 6 runs (208 atoms): 5 to 10 s each on one shared H100.", "r²SCAN single point with a search for lower states in our DFT code, 3 runs (208 atoms): 11 to 14 s each on one H100.", "HSE06 relaxation in our DFT code (208 atoms): 221 s on 16 vCPUs (AMD EPYC).", "HSE06 single point with a search for lower states in our DFT code, 8 runs (208 atoms): 29 to 34 s each on one H100.", "HSE06 relaxation in our DFT code, 8 runs (208 to 416 atoms): 15 to 54 s each on one H100.", "HISS single point with a search for lower states in our DFT code, 3 runs (208 atoms): 44 to 45 s each on one H100.", "HISS single point with a search for lower states in our DFT code (208 atoms): 58 s on one H200.", "TASK single point with a search for lower states in our DFT code, 3 runs (208 atoms): 11 to 14 s each on one H100.", "TASK single point with a search for lower states in our DFT code (208 atoms): 91 s on 16 vCPUs (AMD EPYC).", "HSE06 relaxation in our DFT code (416 atoms): 40 s on one H200."]}